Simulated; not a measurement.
{"formula": "Ca3PdSn5", "space_group": "P-62m", "property": "optical response and colour of a metal", "method": {"name": "r²SCAN", "program": "dft", "known_error": "In our tests on 21 metals, its reflectance near 633 nm missed the measured one by 4 percentage points in the median, but by 19 to 28 in copper, TiN and AuAl₂, and in an earlier test by 38 in VN."}, "notes": ["The spectrum is that of independent particles, without local fields or spin–orbit coupling. The free electrons' damping isn't calculated, but taken as 0.1 eV. The transitions between bands are smeared by 0.1 eV, and their lifetimes, which would smooth peaks and dips, are left out.", "A reflectance is a flat surface's at normal incidence, and the colour is that of its mirror reflection in daylight. They and ε are means over polarisations. The film is free-standing and has that mean ε, and the sunlight is AM1.5G. The sphere is far smaller than the wavelength, and a value for a range is a mean over photon energy.", "The lowest plasmon is taken as the first energy at which ε₁ rises through zero with an ε₂ under 2, or under 5 if that zero is sharp. The strongest peak of energy loss can lie far higher. Over 8 eV ε₁ often grazes zero, so the plasmon can be many eV wide, and another zero could have counted. Its energy hasn't been tested against measurement."], "values": {"unscreened_plasma_energy_of_free_electrons_eV": 4.22, "least_unscreened_plasma_energy_over_polarisations_eV": 3.67, "polarisation_of_plasmon_and_onset": "across c", "lowest_plasmon_eV": 12.58, "interband_onset_eV": null, "reflectance_percent": {"450 nm": 56, "550 nm": 55, "633 nm": 53, "650 nm": 53}, "permittivity_at_633_nm": {"ε1": -3.3, "ε2": 21}, "interband_ε2": {"0.5 eV": 46, "0.75 eV": 24, "1 eV": 26, "1.25 eV": 29, "1.5 eV": 28, "2 eV": 21, "3 eV": 10, "5 eV": 5.9}, "plasmonic_quality_−ε1/ε2_at_633_nm": 0.16, "colour_CIELAB": {"L*": 79, "a*": 0, "b*": -1, "C*": 1}, "sunlight_absorbed_by_an_opaque_piece_percent": 41, "daylight_through_a_10_nm_film_percent": 23, "width_of_hyperbolic_range_eV": 0.0, "absorption_of_a_small_sphere_in_water_um2_per_um3": {"400 to 700 nm": 15, "700 to 1350 nm": 5.9}, "mean_interband_ε2_from_800_to_2500_nm": 28}, "structure": {"cell": {"a": 7.755, "c": 4.51}, "sites": [["Ca", "3f", 0.3944, 0, 0], ["Pd", "1a", 0, 0, 0], ["Sn", "2d", "1/3", "2/3", 0.5], ["Sn", "3g", 0.7648, 0, 0.5]], "relaxed_in": "r²SCAN", "starting_structure": "a calculated one from the Alexandria database"}, "ground_state": {"method": "r²SCAN", "program": "dft", "energy_above_hull_meV_per_atom": 25, "magnetic_order": "none"}, "notes_on_the_results": {"notes": ["The free electrons' plasma energy is 4.22 eV (4.5 across c and 3.7 along c). The plasmon is given for light polarised across c, where the crystal conducts best. That polarisation's ε₁ first rises through zero at 1.05 eV, but with an ε₂ of 33 that is too damped to count as a plasmon. The lowest zero that is sharp, or has little loss, is the plasmon at 12.58 eV.", "Up to 8 eV, the mean ε₂ of the transitions between bands has a local peak of 30 at 1.2 eV. For light polarised across c, the ε₂ of the transitions between bands is already over 1 at 0.3 eV, the lowest energy that is looked at, so no onset is given. A clear window, in which it stays under 1 just above the plasmon, is looked for only where the plasmon lies under 5 eV.", "At 633 nm, by axis, ε is −6.0 + 29i across c and 1.9 + 7.0i along c. Depending on the polarisation, it reflects 63% across c and 32% along c, a contrast of 32 points by the unrounded values.", "The absorption of a small sphere of it in water has no strong, clear peak between 0.5 and 5 eV, but rises to 96 μm² per μm³ by 5 eV. The sphere's plasmon needs ε₁ near −3.5 and a small ε₂.", "From 1.86 eV to 4.60 eV, ε₁ is negative for one polarisation and positive for another, and that is the widest of several such stretches. But to count as hyperbolic it has to be larger in size than ε₂ in both, and no such range is 0.05 eV wide. Within that stretch it comes nearest at 2.56 eV, where ε is −11 + 18i across c and 5.4 + 9.0i along c."]}, "run_times": {"this_property": ["r²SCAN single point with independent-particle optics (9 atoms, 360 k-points, 146 bands, k·p interpolation between the k-points): 1.8 min on 4 vCPUs (AMD EPYC)."]}}